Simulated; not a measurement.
{"material": "amorphous Nb₅₄Hf₄₆ oxide", "nominal_atomic_percent": {"Hf": 14.07, "Nb": 16.51, "O": 69.42}, "how_its_cells_were_made": "The learned potential PET-MAD-S 1.6 cooled 6 melts of about 99 atoms (starting temperature 3900 to 4400 K) at 85 to 97 K/ps, with its pressure corrected to DFT's, to 45% of their starting temperature, and then to 300 K in a few ps. VASP, in r²SCAN+rVV10 without spin, then relaxed each glass's atoms and volume at 0 K. Springs kept the hot anions from pairing. So fast a quench leaves more disorder than a real glass has, and the composition may really crystallise or unmix.", "cell": "Number 1 of 6. One cell's values scatter about the glass's.", "atoms_in_the_cell": {"Hf": 14, "Nb": 16, "O": 68}, "structure": {"method": "A learned potential's quench, last relaxed in r²SCAN+rVV10 by our DFT code.", "cubic_cell_side_angstrom": 11.128, "positions_angstrom": {"Hf": [[7.11, 10.98, 2.84], [8.27, 7.42, 2.05], [4.77, 3.79, 8.37], [7.0, 5.78, 6.77], [9.88, 10.08, 5.56], [3.4, 5.11, 5.62], [1.79, 4.96, 9.15], [4.67, 4.77, 0.55], [6.72, 9.34, 6.2], [3.98, 10.16, 1.09], [2.42, 7.5, 1.69], [3.82, 0.8, 7.09], [4.93, 1.69, 11.09], [2.07, 0.99, 9.65]], "Nb": [[7.6, 2.71, 9.29], [2.5, 8.76, 9.02], [5.2, 7.77, 3.9], [6.92, 10.65, 9.72], [10.47, 10.39, 9.27], [10.68, 6.99, 10.54], [10.11, 0.92, 2.27], [5.96, 7.68, 9.77], [1.11, 3.09, 6.59], [10.61, 3.02, 10.34], [6.77, 1.38, 6.07], [1.93, 8.2, 5.34], [9.74, 6.8, 5.41], [9.33, 3.69, 5.03], [1.89, 0.28, 3.95], [8.15, 3.6, 1.64]], "O": [[8.55, 3.6, 10.86], [1.82, 1.6, 7.55], [8.02, 11.0, 6.11], [6.13, 7.41, 5.81], [7.07, 1.14, 8.28], [6.17, 9.54, 4.2], [10.67, 2.45, 5.78], [3.25, 10.68, 8.55], [3.63, 8.8, 5.09], [5.11, 2.37, 6.76], [8.93, 6.41, 7.05], [8.55, 8.62, 5.68], [6.57, 1.29, 4.28], [0.4, 4.34, 7.74], [9.43, 2.69, 8.83], [3.06, 0.92, 5.21], [1.55, 6.99, 9.41], [4.22, 8.45, 2.35], [5.42, 10.95, 6.44], [6.37, 3.92, 1.66], [3.98, 1.95, 9.12], [8.03, 5.15, 5.08], [3.99, 3.0, 1.0], [2.86, 4.14, 7.55], [10.66, 10.81, 1.21], [7.91, 9.35, 2.08], [6.63, 9.45, 8.25], [2.14, 3.64, 5.12], [6.99, 8.94, 10.71], [9.4, 11.02, 3.81], [5.05, 5.11, 6.76], [6.85, 6.67, 8.58], [5.74, 6.5, 0.02], [4.25, 8.03, 8.93], [1.46, 3.11, 10.05], [10.64, 5.12, 5.13], [2.63, 10.52, 2.54], [5.16, 10.68, 10.44], [11.12, 1.13, 9.85], [1.65, 7.7, 3.55], [6.92, 4.04, 8.09], [8.07, 2.74, 6.15], [10.39, 8.49, 9.38], [10.38, 10.64, 7.46], [10.99, 8.15, 5.8], [10.46, 2.54, 0.99], [3.07, 0.64, 0.2], [4.23, 6.16, 4.16], [9.19, 3.02, 3.35], [2.97, 8.71, 0.09], [9.03, 7.07, 0.16], [5.49, 0.27, 1.73], [10.99, 5.06, 10.24], [3.74, 4.93, 9.8], [9.43, 7.3, 3.6], [5.79, 3.46, 10.18], [0.64, 1.45, 3.28], [2.15, 6.49, 6.12], [8.21, 1.3, 1.86], [8.7, 5.25, 1.98], [0.54, 7.44, 0.87], [6.96, 1.35, 10.66], [8.82, 10.74, 10.03], [6.51, 6.99, 2.88], [1.23, 10.15, 9.8], [3.15, 5.78, 1.34], [0.87, 10.17, 4.92], [1.91, 8.81, 7.32]]}}, "density": {"method": "The volume that VASP's r²SCAN+rVV10 gave after the learned potential's quench.", "known_error": "It was 4% from the measured density (root mean square) in 45 oxide glasses and dense films.", "g_per_cm3": 6.11}, "thermal_conductivity": {"method": "Calculated by the harmonic theory of Allen and Feldman, in r²SCAN+rVV10 without spin, by our plane-wave PAW DFT code. That relaxed the cell's atoms again at its volume, to 0.003 eV/Å, and found its force constants by perturbation theory, at 500 eV and Γ. They were interpolated to 4×4×4 wavevectors, with the long-ranged forces of the Born charges. A mode's diffusivity sums its couplings to the others by the heat flux, and we gave that sum's delta function a Gaussian's standard deviation of 1.1 meV, which is four spacings of the lower half of the modes. The modes have Bose–Einstein statistics, and the structure is frozen at every temperature. Anharmonicity, the long free paths of sound waves, any electrons' heat and a film's interfaces are left out.", "known_error": "It usually reads low, and it failed its check on films. For about 55 bulk oxide glasses at room temperature, it gave a median 0.8 of the measured value, and 0.65 to 1.1 for eight in ten. About a quarter of those were measured as diffusivities, which we multiplied by our own heat capacities. For 19 oxide and nitride films the median was 0.8 too, but that range was 0.5 to 1.6, and it predicted the changes between one laboratory's films no better than assuming none. In–Zn and In–Ga–Zn oxides read 0.45 to 0.75, and no oxide of Hf or Zr could be checked. Other temperatures are nearly unchecked, and the cold values can be much lower still, as Si₃N₄'s was at 100 K.", "at_300_k_w_per_m_k": 0.681, "along_x_y_and_z_at_300_k_w_per_m_k": [0.687, 0.716, 0.639], "by_temperature_w_per_m_k": {"100 K": 0.344, "150 K": 0.468, "200 K": 0.561, "250 K": 0.63, "300 K": 0.681, "400 K": 0.748, "500 K": 0.787, "600 K": 0.812}}, "dielectric_response": {"method": "Perturbation theory in r²SCAN+rVV10 by our DFT code, on a shifted 2×2×2 mesh, with the ions' part from the harmonic modes at Γ. One soft mode can dominate that part in a cell.", "known_error": "These weren't themselves checked against measurements. In 356 oxide cells both constants were a median 2% above those of a method in VASP, whose static constant erred by about 25% against measured oxides. That one was 1.6 to 1.8 times too high for five of nine films with much La or Zr, and only 0.4 to 0.6 of the four highest measured constants, those of Nb₂O₅, SrTa₂O₆, LaLuO₃ and a bismuth borate.", "electronic_dielectric_constant": 4.25, "static_dielectric_constant": 17.5, "mean_born_charges_e": {"Hf": 5.19, "Nb": 5.87, "O": -2.45}}, "run_times": ["r²SCAN+rVV10 relaxation, perturbation theory with a field and Allen–Feldman sums in our DFT code (98 atoms): 736 s on 16 vCPUs (AMD EPYC)."]}